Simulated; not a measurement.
{"formula": "Bi12GeO20", "space_group": "I23", "property": "the elastic constants, and the bulk, shear and Young's moduli", "method": {"name": "small strains, starting from the crystal as relaxed in vdW-DF2", "program": "VASP 6.6.1", "run_in": "vdW-DF2", "as_run": ["VASP strained the relaxed crystal, in vdW-DF2."], "in_general": "The cell is strained slightly along each independent direction, its atoms are relaxed, and the elastic constants are read from the stresses, in the ground state's own method and magnetic order. The moduli are Hill's means for a dense polycrystal at 0 K. They say how a perfect crystal gives at first, and nothing of when it yields or breaks. Our DFT code, VASP or ABINIT gives the forces and stresses, and our own scripts fit the constants to them. Outside our DFT code they also relax the atoms, and they correct VASP's stress for its cutoff."}, "notes": ["VASP strained the relaxed crystal, in vdW-DF2."], "values": {"bulk_modulus_in_GPa": 49, "shear_modulus_in_GPa": 27, "Young's_modulus_in_GPa": 67}, "structure": {"cell": {"a": 10.548}, "sites": [["Bi", "24f", 0.016, 0.1787, 0.6826], ["Ge", "2a", 0, 0, 0], ["O", "8c", 0.1002, 0.1002, 0.1002], ["O", "8c", 0.3063, 0.3063, 0.3063], ["O", "24f", 0.013, 0.3677, 0.2522]], "relaxed_in": "vdW-DF2", "starting_structure": "a measured one from the Crystallography Open Database"}, "notes_on_the_results": {"notes": ["Elastic constants in GPa (atoms relaxed under strains of about 1%): C₁₁ = 99.4, C₁₂ = 23.2, C₄₄ = 20.8.", "A polycrystal, by Hill's mean: bulk modulus 48.6 GPa, shear modulus 26.6 GPa, Young's modulus 67.5 GPa, Poisson's ratio 0.27."]}, "run_times": {"this_calculation": ["The learned potential PET-OMat, finite-difference Hessian to precondition DFT's relaxation, 3 runs (33 atoms): 14 to 17 s each on 4 vCPUs (AMD EPYC), summing to 48 s.", "VASP, vdW-DF2 relaxation in a fixed cell for the elastic constants, 3 runs (33 atoms, 32 k-points): from 5.1 min (2 steps) to 41 min (10 steps) on 32 vCPUs, summing to 84 min.", "Together these used 45 vCPU-hours."]}}